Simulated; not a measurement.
{"formula": "BaSrOTe", "space_group": "P4/nmm", "property": "Seebeck coefficient against doping and temperature", "of": {"carriers": "holes"}, "method": {"name": "Boltzmann equation at a constant relaxation time, on HSE06's bands with spin–orbit coupling", "program": "The DFT code and BoltzTraP2 26.3.1", "known_error": "In our only tests with gaps over 1 eV in r²SCAN, on three oxides and TiCoSb, whose gaps reach 2.2 eV, it fell short of all 14 measured coefficients, typically by a third. Our tests had bands that were fitted to HSE06's levels at fewer k-points. Our checks add no k-points between the lines that a note describes, so a value can occasionally be off by several times what they show, above all where many bands cross near an edge, as in a supercell."}, "notes": ["Each mass is that of one parabolic band with as many holes and the same conductivity or Seebeck coefficient.", "The values without an axis are for grains of all orientations side by side.", "While one sign of carrier conducts, the coefficient depends on how the relaxation time changes with energy, and not on its length. The second set of values has scattering in proportion to the density of states, which in doped crystals missed measurements by more, nearly always falling short, and sometimes had the wrong sign.", "The highest power factor is sought among the dopings of 10¹⁷ to 10²¹ per cm³ that give the coefficient the carriers' own sign, and leave the Fermi level within 0.5 eV of the gap.", "Doping only moves the Fermi level in the static crystal's bands, which is crude at 10²¹ per cm³. Phonon drag and polarons are left out, and whether the crystal can be so doped or so heated isn't calculated.", "The remaining notes are on the crystal's structure and ground state.", "The gap in r²SCAN+rVV10 is typically 20 to 30% too narrow, by our tests.", "With spin–orbit coupling a gap in r²SCAN+rVV10 is usually too narrow, so it needn't be nearer the real one than the gap without."], "structure": {"origin_choice": 2, "cell": {"a": 4.876, "c": 9.832}, "sites": [["Ba", "2c", 0.25, 0.25, 0.3284], ["Sr", "2a", 0.75, 0.25, 0], ["O", "2c", 0.25, 0.25, 0.0764], ["Te", "2c", 0.25, 0.25, 0.706]], "relaxed_in": "r²SCAN+rVV10", "starting_structure": "a calculated one from the Open Quantum Materials Database"}, "values": {"net_doping_per_cm3": [1e+18, 1e+19, 1e+20, 1e+21], "seebeck_coefficient_microvolt_per_K": {"300 K": [557, 360, 176, 56], "600 K": [655, 458, 265, 108], "900 K": [716, 517, 322, 147]}, "seebeck_coefficient_with_scattering_by_density_of_states_microvolt_per_K": {"300 K": [494, 298, 126, 14], "600 K": [590, 393, 201, 47], "900 K": [646, 448, 253, 82]}, "seebeck_coefficient_by_axis_microvolt_per_K": {"a": {"300 K": [547, 351, 166, 42], "600 K": [637, 439, 245, 85], "900 K": [692, 494, 298, 123]}, "c": {"300 K": [658, 458, 253, 90], "600 K": [739, 540, 341, 154], "900 K": [782, 584, 385, 190]}}, "conductivity_over_relaxation_time_1e18_per_ohm_m_s": {"300 K": [0.048, 0.47, 4.5, 33], "600 K": [0.039, 0.39, 3.8, 30], "900 K": [0.033, 0.33, 3.2, 27]}, "conductivity_over_relaxation_time_by_axis_1e18_per_ohm_m_s": {"a": {"300 K": [0.065, 0.65, 5.9, 34], "600 K": [0.048, 0.48, 4.5, 31], "900 K": [0.036, 0.36, 3.5, 26]}, "c": {"300 K": [0.013, 0.13, 1.6, 29], "600 K": [0.022, 0.22, 2.3, 30], "900 K": [0.026, 0.26, 2.7, 30]}}, "fermi_level_below_the_valence_band_top_eV": {"300 K": [-0.1, -0.04, 0.03, 0.18], "600 K": [-0.27, -0.15, -0.02, 0.16], "900 K": [-0.46, -0.28, -0.1, 0.13]}, "conductivity_mass_in_electron_masses": {"300 K": [0.59, 0.59, 0.63, 0.87], "600 K": [0.72, 0.72, 0.74, 0.93], "900 K": [0.86, 0.86, 0.88, 1.0]}, "seebeck_mass_in_electron_masses": {"300 K": [1.6, 1.6, 1.7, 1.9], "600 K": [1.8, 1.8, 1.8, 2.0], "900 K": [1.9, 1.9, 1.9, 2.0]}, "highest_power_factor_over_relaxation_time_1e10_W_per_m_K2_s": {"300 K": 14, "600 K": 36, "900 K": 59}, "doping_at_that_power_factor_per_cm3": {"300 K": 1e+20, "600 K": 6e+20, "900 K": 9e+20}, "seebeck_coefficient_at_that_power_factor_microvolt_per_K": {"300 K": 149, "600 K": 140, "900 K": 154}, "gap_of_these_bands_eV": 2.21}, "ground_state": {"method": "r²SCAN+rVV10", "program": "dft", "energy_above_hull_meV_per_atom": 46, "magnetic_order": "none"}, "notes_on_the_results": {"notes": ["HSE06's levels were calculated at every k-point. A rough fit to them, from r²SCAN's bands, served only to choose the first of those k-points.", "The bands have a gap of 2.21 eV, against a gap of 1.83 eV in r²SCAN with spin–orbit coupling.", "Within 0.3 eV of their top, the valence bands have maxima at Z (one valley) and at Γ (one valley, shared by 2 bands, 0.02 eV lower). Valleys with a barrier of under 15 meV between them count as one. Where two bands cross, the interpolation can make the crossing look like a valley.", "The sums count the calculated bands' states within 1.2 eV of the band edges, with BoltzTraP2's limit on the Fermi function's argument (fd._FD_XMAX) set to 60. For the second set, our script finds the mean squared velocity at each energy in bins of 0.005 meV, on up to eight randomly shifted k-meshes.", "BoltzTraP2 interpolated the bands from 429 k-points that symmetry leaves distinct, and misses further points near the edges by about 1 meV. The crystal's lattice planes lie up to 9.8 Å apart, so each k-point near a band edge was put on a line of 12 across the zone, at right angles to those planes. As a check, the sums were repeated with lines of half as many, and with a Fourier series that is smoother from one line to the next, each time with other random shifts. That changes the given tables of Seebeck coefficients and conductivities by 1% or less, with a coefficient's size taken as at least 86 μV/K and at most 500."]}, "run_times": {"this_property": ["r²SCAN single point, 2 runs (8 atoms): 8 s (75 k-points) and 13 s (192 k-points) on 4 vCPUs (AMD EPYC).", "r²SCAN single point with band energies, 2 runs (8 atoms, 75 k-points): 7 s (bands at 10 k-points) and 12 s (bands at 46 k-points) on 4 vCPUs (AMD EPYC).", "r²SCAN+SOC single point with band energies, 3 runs (8 atoms, 75 k-points): from 20 s (bands at 30 k-points) to 46 s (bands at 121 k-points) on 16 vCPUs (Intel Xeon), summing to 91 s.", "r²SCAN+SOC single point with band energies, 2 runs (8 atoms, 75 k-points): 13 s (bands at 7 k-points) and 21 s (bands at 6 k-points) on 4 vCPUs (Intel Xeon).", "Gaussian-process model of a hybrid's correction to the bands, 4 runs: 1 to 2 s each on 4 vCPUs (AMD EPYC), summing to 7 s.", "HSE06+SOC single point with band energies, 3 runs (8 atoms, 16 k-points, light settings): from 72 s (bands at 20 k-points) to 1.8 min (bands at 28 k-points) on 16 vCPUs, summing to 4.7 min.", "HSE06+SOC single point with band energies, 3 runs (8 atoms, 16 k-points, light settings): from 11 min to 13 min (both of those: bands at 149 k-points) on 16 vCPUs (Intel Xeon), summing to 36 min.", "BoltzTraP2, band interpolation and Boltzmann transport, 3 runs (8 atoms, 8 bands): from 12 s (283 irreducible k-points) to 16 s (429 irreducible k-points) on 4 vCPUs (AMD EPYC), summing to 41 s.", "BoltzTraP2, band interpolation and search for valleys (8 atoms, 8 bands, 131 irreducible k-points): 3 s on 4 vCPUs (AMD EPYC).", "Together these used 11 vCPU-hours."]}}